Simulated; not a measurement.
{"formula": "C13H14N4O5", "space_group": "P-1", "property": "refractive index and optical absorption", "method": {"name": "r²SCAN+rVV10 by independent particles, moved to HSE06's gap, without excitons, local fields, phonons or spin–orbit coupling", "program": "dft", "known_error": "In our tests on three crystals of molecules or rare-gas atoms the refractive index was 6 to 9% too high, partly because their relaxed cells are denser than the measured ones."}, "notes": ["Local fields, which are strong in a molecule or a molecular ion, would lower the index most along its bonds, and can halve the birefringence, though they hardly changed a carbonate's.", "The onsets rest on HSE06's gap, which is too narrow in such crystals, and leave out excitons, which lower a real edge and so take back much of that error, or reverse it. In our two tests, that gap lay 0.3 and 0.4 eV above the measured edge of absorption.", "Coordinates of k are in the reciprocal axes of the conventional cell.", "The remaining notes are on the crystal's structure and ground state.", "In a crystal of molecules, the gap in r²SCAN+rVV10 was typically 35 to 45% narrower than by G₀W₀ in our tests."], "values": {"refractive_index_at_long_wavelengths": 1.88, "electronic_permittivity": 3.63, "refractive_index_at_589_nm": 2.01, "refractive_index_at_589_nm_by_polarisation": {"at 35° from a": 1.53, "at 45° from b": 2.02, "at 48° from b": 2.49}, "birefringence_at_long_wavelengths": 0.718, "birefringence_at_589_nm": 0.959, "abbe_number": 6.3, "onset_of_direct_absorption_at_1_per_μm_eV": 2.97, "onset_above_band_gap_eV": 0.01, "onset_of_direct_absorption_at_10_per_μm_eV": 3.0, "direct_absorption_at_589_nm_per_μm": 0, "efficiency_of_an_ideal_solar_cell_0.5_μm_thick_by_direct_absorption_percent": 5.0}, "structure": {"cell": {"a": 7.538, "b": 8.137, "c": 10.721, "alpha": 96.91, "beta": 91.55, "gamma": 102.66}, "sites": [["C", "2i", 0.0092, 0.3362, 0.2855], ["C", "2i", 0.0636, 0.9234, 0.8451], ["C", "2i", 0.0791, 0.588, 0.7962], ["C", "2i", 0.1555, 0.8578, 0.9313], ["C", "2i", 0.1615, 0.6832, 0.9111], ["C", "2i", 0.2269, 0.8971, 0.4466], ["C", "2i", 0.2612, 0.4378, 0.97], ["C", "2i", 0.2697, 0.7319, 0.4395], ["C", "2i", 0.2897, 0.0058, 0.5642], ["C", "2i", 0.3416, 0.7184, 0.1069], ["C", "2i", 0.3634, 0.6811, 0.5324], ["C", "2i", 0.3875, 0.9548, 0.6578], ["C", "2i", 0.4257, 0.7953, 0.6425], ["H", "2i", 0.0551, 0.0551, 0.8544], ["H", "2i", 0.0718, 0.4009, 0.375], ["H", "2i", 0.0843, 0.1131, 0.3224], ["H", "2i", 0.0898, 0.4582, 0.7691], ["H", "2i", 0.1292, 0.3537, 0.9403], ["H", "2i", 0.2242, 0.9412, 0.0126], ["H", "2i", 0.2238, 0.6481, 0.3531], ["H", "2i", 0.2552, 0.7902, 0.1599], ["H", "2i", 0.3122, 0.3987, 0.055], ["H", "2i", 0.3532, 0.425, 0.8944], ["H", "2i", 0.3882, 0.6372, 0.1678], ["H", "2i", 0.3888, 0.5545, 0.5237], ["H", "2i", 0.4343, 0.0406, 0.7428], ["H", "2i", 0.4597, 0.8084, 0.0785], ["O", "2i", 0.1404, 0.9338, 0.3563], ["O", "2i", 0.2013, 0.239, 0.503], ["O", "2i", 0.2723, 0.2416, 0.7001], ["O", "2i", 0.4232, 0.154, 0.1624], ["O", "2i", 0.4375, 0.3966, 0.2766], ["N", "2i", 0.0196, 0.1729, 0.2599], ["N", "2i", 0.2421, 0.6125, 0.997], ["N", "2i", 0.252, 0.1713, 0.5904], ["N", "2i", 0.4723, 0.2539, 0.2602]], "relaxed_in": "r²SCAN+rVV10", "starting_structure": "a measured one from the Crystallography Open Database"}, "ground_state": {"method": "r²SCAN+rVV10", "program": "dft", "energy_above_hull_meV_per_atom": 383, "magnetic_order": "none"}, "notes_on_the_results": {"notes": ["Every transition is moved up by 0.75 eV, which makes the least direct gap 2.97 eV, as in HSE06. That is also its band gap, to within 0.02 eV.", "The transition across r²SCAN+rVV10's least direct gap, at a point near k = (0.06, 0.4, −0.01), is weak: its Kane energy 2|p|²/m is 0.25 eV, as a mean over polarisations. That is summed over the 2 transitions within about 0.03 eV of the lowest. The first transition at that point whose mean Kane energy is 1 eV or more lies 1.83 eV higher. But absorption is strong just above that gap, so the transition across the least direct gap doesn't describe the edge.", "The polarisations' onsets lie close together: their spread, from where one reaches 1 per μm to where all do, is 0.04 eV.", "Up to 10 eV, the mean ε₂, smoothed by 0.1 eV, has 6 peaks, of which the lowest in energy and the most prominent are 4.3 at 3.1 eV, 3.2 at 3.5 eV, 3.8 at 4.6 eV and 2.3 at 6.3 eV.", "The mean indices, the absorption, its onsets and the efficiency are from n and k averaged over the three principal polarisations, whose permittivities are the eigenvalues of the complex tensor. The electronic permittivity is the mean of those eigenvalues in the static limit, and so needn't be the mean index squared.", "Sunlight (AM1.5G) offers 2.1 mA/cm² above the band gap of 2.95 eV, of which a film 500 nm thick on a mirror, with no reflection at its front, absorbs 2.0. With only the radiative loss of a perfect absorber with that gap, a film's efficiency would be 5.0%."]}, "run_times": {"this_property": ["HSE06 single point with band energies (72 atoms, 18 k-points, bands at 8 k-points): 68 s on 32 vCPUs (Intel Xeon).", "r²SCAN+rVV10 single point with independent-particle optics (72 atoms, 32 k-points, 278 bands, k·p interpolation between the k-points): 84 s on 16 vCPUs (Intel Xeon).", "r²SCAN+rVV10 single point with independent-particle optics (72 atoms, 32 k-points, 1 k-point for the optics, 91 empty bands): 59 s on 16 vCPUs (Intel Xeon).", "Together these used 74 vCPU-minutes."]}}